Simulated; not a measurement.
{"series": "Wet etching by HF, with 3 further water molecules: Si–H on cages cut from silicon", "what_changes": "the site", "about": "These values are gathered from the members' own records, and the series may have further members that aren't given here. A pair of members is compared in the methods that have both. The methods disagree on it if two put it in opposite orders, each by more than any stated margin, and it's otherwise too close to tell if one is within that margin. Signs are counted likewise. A percentage is null where the mean size is within the margin. Agreement between methods doesn't show that they're right.", "quantities": [{"quantity": "the free-energy barrier at 25 °C, in kJ/mol, as the largest rise from the separate reactants, their complex or an intermediate", "methods_and_checks": ["Each cluster is a free molecule, whose name gives the bond that breaks after a dash, or as atoms 1 and 2 of its SMILES, and one step's rate isn't a film's etch rate. The functionals' values are def2-TZVPD single points by PySCF 2.15.1, in SMD water unless another continuum is named, on B3LYP-D4's structures, which a learned potential proposed, and with B3LYP-D4's vibrations. Any CCSD(T) is Psi4 1.11's DLPNO, with MP2's correction to the basis limit and ωB97M-V's solvation. The separate reactants are the cluster alone, and the etchant with its waters, each at 1 mol/L but for water, which is pure. Every method's barrier is along the path whose top is the lowest found by ωB97M-V, though it may start from a minimum beside that path, and every method's highest free energy is on that same path, which needn't be the lowest by the other methods. These calculations missed their check against measurements. ωB97M-V's barriers are 13 kJ/mol (17%) off on average for molecules in water, and order 49 of 53 clearly different pairs rightly, but its differences are about as far off as the measured ones are large. Against films' etch rates it's 27 kJ/mol (30%) off for Si, Ge and their compounds, and 44 (54%) too low for metals' oxides. It orders only 24 of 35 clear pairs of films rightly, and wrongly makes nitride faster than silica in dilute HF, and Ge slower than Si in H₂O₂."], "members": [{"member": "Si–H at a corner of a ten-atom cage cut from silicon and capped with H, as on a (111) face", "note": "Direct.", "ωB97M-V": 127.8, "PBE0-D3(BJ)": 119.7, "r²SCAN-D4": 107.4, "LC-ωPBE-D3(BJ)": 136.5, "ωB97M-V in C-PCM": 135.3}, {"member": "SiH–H on an edge of a ten-atom cage cut from silicon and capped with H, as on a (100) face", "note": "Associative.", "ωB97M-V": 79.8, "PBE0-D3(BJ)": 77.2, "r²SCAN-D4": 75.2, "LC-ωPBE-D3(BJ)": 85.7, "ωB97M-V in C-PCM": 97.6}, {"member": "Si(OH)–H on an edge of a ten-atom cage cut from silicon and capped with H, as on a (100) face", "note": "Associative.", "ωB97M-V": 65.5, "PBE0-D3(BJ)": 60.4, "r²SCAN-D4": 49.9, "LC-ωPBE-D3(BJ)": 68.4, "ωB97M-V in C-PCM": 72.4}, {"member": "Si–H on the dimer of a nine-atom cage cut from Si(100) and capped with H", "note": "Direct.", "ωB97M-V": 122.2, "PBE0-D3(BJ)": 114.2, "r²SCAN-D4": 103.4, "LC-ωPBE-D3(BJ)": 129.2, "ωB97M-V in C-PCM": 130.4}], "agreement": {"margin": 4.0, "all methods": {"on_each_member's_sign": {"agree": 4, "disagree": 0}, "on_each_pair's_order": {"agree": 5, "disagree": 0, "too_close_to_tell": 1}}, "PBE0-D3(BJ) against ωB97M-V": {"on_each_member's_sign": {"agree": 4, "disagree": 0}, "on_each_pair's_order": {"agree": 6, "disagree": 0}, "mean_difference": -5.95, "mean_absolute_difference_as_percent_of_the_mean_size": 6.0, "mean_absolute_difference_in_changes_between_members_as_percent_of_their_mean_size": 8.5}, "r²SCAN-D4 against ωB97M-V": {"on_each_member's_sign": {"agree": 4, "disagree": 0}, "on_each_pair's_order": {"agree": 5, "disagree": 0, "too_close_to_tell": 1}, "mean_difference": -14.8, "mean_absolute_difference_as_percent_of_the_mean_size": 15.0, "mean_absolute_difference_in_changes_between_members_as_percent_of_their_mean_size": 22.1}, "LC-ωPBE-D3(BJ) against ωB97M-V": {"on_each_member's_sign": {"agree": 4, "disagree": 0}, "on_each_pair's_order": {"agree": 6, "disagree": 0}, "mean_difference": 6.12, "mean_absolute_difference_as_percent_of_the_mean_size": 6.2, "mean_absolute_difference_in_changes_between_members_as_percent_of_their_mean_size": 8.1}, "ωB97M-V in C-PCM against ωB97M-V": {"on_each_member's_sign": {"agree": 4, "disagree": 0}, "on_each_pair's_order": {"agree": 6, "disagree": 0}, "mean_difference": 10.1, "mean_absolute_difference_as_percent_of_the_mean_size": 10.2, "mean_absolute_difference_in_changes_between_members_as_percent_of_their_mean_size": 14.6}}}, {"quantity": "the path's highest free energy above the separate reactants at 25 °C, in kJ/mol", "methods_and_checks": ["Each cluster is a free molecule, whose name gives the bond that breaks after a dash, or as atoms 1 and 2 of its SMILES, and one step's rate isn't a film's etch rate. The functionals' values are def2-TZVPD single points by PySCF 2.15.1, in SMD water unless another continuum is named, on B3LYP-D4's structures, which a learned potential proposed, and with B3LYP-D4's vibrations. Any CCSD(T) is Psi4 1.11's DLPNO, with MP2's correction to the basis limit and ωB97M-V's solvation. The separate reactants are the cluster alone, and the etchant with its waters, each at 1 mol/L but for water, which is pure. Every method's barrier is along the path whose top is the lowest found by ωB97M-V, though it may start from a minimum beside that path, and every method's highest free energy is on that same path, which needn't be the lowest by the other methods. These calculations missed their check against measurements. ωB97M-V's barriers are 13 kJ/mol (17%) off on average for molecules in water, and order 49 of 53 clearly different pairs rightly, but its differences are about as far off as the measured ones are large. Against films' etch rates it's 27 kJ/mol (30%) off for Si, Ge and their compounds, and 44 (54%) too low for metals' oxides. It orders only 24 of 35 clear pairs of films rightly, and wrongly makes nitride faster than silica in dilute HF, and Ge slower than Si in H₂O₂."], "members": [{"member": "Si–H at a corner of a ten-atom cage cut from silicon and capped with H, as on a (111) face", "ωB97M-V": 127.8, "PBE0-D3(BJ)": 119.7, "r²SCAN-D4": 107.4, "LC-ωPBE-D3(BJ)": 136.5, "ωB97M-V in C-PCM": 135.3}, {"member": "SiH–H on an edge of a ten-atom cage cut from silicon and capped with H, as on a (100) face", "ωB97M-V": 79.8, "PBE0-D3(BJ)": 77.2, "r²SCAN-D4": 75.2, "LC-ωPBE-D3(BJ)": 85.7, "ωB97M-V in C-PCM": 97.6}, {"member": "Si(OH)–H on an edge of a ten-atom cage cut from silicon and capped with H, as on a (100) face", "ωB97M-V": 65.5, "PBE0-D3(BJ)": 60.4, "r²SCAN-D4": 49.9, "LC-ωPBE-D3(BJ)": 68.4, "ωB97M-V in C-PCM": 72.4}, {"member": "Si–H on the dimer of a nine-atom cage cut from Si(100) and capped with H", "ωB97M-V": 122.2, "PBE0-D3(BJ)": 114.2, "r²SCAN-D4": 103.4, "LC-ωPBE-D3(BJ)": 129.2, "ωB97M-V in C-PCM": 130.4}], "agreement": {"margin": 4.0, "all methods": {"on_each_member's_sign": {"agree": 4, "disagree": 0}, "on_each_pair's_order": {"agree": 5, "disagree": 0, "too_close_to_tell": 1}}, "PBE0-D3(BJ) against ωB97M-V": {"on_each_member's_sign": {"agree": 4, "disagree": 0}, "on_each_pair's_order": {"agree": 6, "disagree": 0}, "mean_difference": -5.95, "mean_absolute_difference_as_percent_of_the_mean_size": 6.0, "mean_absolute_difference_in_changes_between_members_as_percent_of_their_mean_size": 8.5}, "r²SCAN-D4 against ωB97M-V": {"on_each_member's_sign": {"agree": 4, "disagree": 0}, "on_each_pair's_order": {"agree": 5, "disagree": 0, "too_close_to_tell": 1}, "mean_difference": -14.8, "mean_absolute_difference_as_percent_of_the_mean_size": 15.0, "mean_absolute_difference_in_changes_between_members_as_percent_of_their_mean_size": 22.1}, "LC-ωPBE-D3(BJ) against ωB97M-V": {"on_each_member's_sign": {"agree": 4, "disagree": 0}, "on_each_pair's_order": {"agree": 6, "disagree": 0}, "mean_difference": 6.12, "mean_absolute_difference_as_percent_of_the_mean_size": 6.2, "mean_absolute_difference_in_changes_between_members_as_percent_of_their_mean_size": 8.1}, "ωB97M-V in C-PCM against ωB97M-V": {"on_each_member's_sign": {"agree": 4, "disagree": 0}, "on_each_pair's_order": {"agree": 6, "disagree": 0}, "mean_difference": 10.1, "mean_absolute_difference_as_percent_of_the_mean_size": 10.2, "mean_absolute_difference_in_changes_between_members_as_percent_of_their_mean_size": 14.6}}}, {"quantity": "the free energy of the whole reaction with the neutral reagent, between separate molecules with no explicit water at 25 °C, in kJ/mol", "methods_and_checks": ["Each cluster is a free molecule, whose name gives the bond that breaks after a dash, or as atoms 1 and 2 of its SMILES, and one step's rate isn't a film's etch rate. The functionals' values are def2-TZVPD single points by PySCF 2.15.1, in SMD water unless another continuum is named, on B3LYP-D4's structures, which a learned potential proposed, and with B3LYP-D4's vibrations. Any CCSD(T) is Psi4 1.11's DLPNO, with MP2's correction to the basis limit and ωB97M-V's solvation. The separate reactants are the cluster alone, and the etchant with its waters, each at 1 mol/L but for water, which is pure.", "Against eight measured equilibria, ωB97M-V's net reactions are 28 kJ/mol (109%) too favourable for the four in which HF replaces a borate's OH, and 6 (47%) off on average for the rest.", "Against the NBS tables (Wagman et al., J. Phys. Chem. Ref. Data 11, Suppl. 2, 1982), ωB97M-V in SMD hydrates a lone HF 14 kJ/mol (43%) too weakly, and a water 4 kJ/mol (16%) too strongly, which by itself makes the side with HF too high."], "members": [{"member": "Si–H at a corner of a ten-atom cage cut from silicon and capped with H, as on a (111) face", "ωB97M-V": -69.2, "PBE0-D3(BJ)": -60.0, "r²SCAN-D4": -75.1, "LC-ωPBE-D3(BJ)": -63.1, "CCSD(T)": -64.7, "ωB97M-V in C-PCM": -73.7}, {"member": "SiH–H on an edge of a ten-atom cage cut from silicon and capped with H, as on a (100) face", "ωB97M-V": -75.1, "PBE0-D3(BJ)": -65.8, "r²SCAN-D4": -80.7, "LC-ωPBE-D3(BJ)": -69.3, "CCSD(T)": -71.6, "ωB97M-V in C-PCM": -79.5}, {"member": "Si(OH)–H on an edge of a ten-atom cage cut from silicon and capped with H, as on a (100) face", "ωB97M-V": -106.8, "PBE0-D3(BJ)": -96.6, "r²SCAN-D4": -112.7, "LC-ωPBE-D3(BJ)": -101.0, "CCSD(T)": -103.1, "ωB97M-V in C-PCM": -111.4}, {"member": "Si–H on the dimer of a nine-atom cage cut from Si(100) and capped with H", "ωB97M-V": -67.8, "PBE0-D3(BJ)": -58.8, "r²SCAN-D4": -73.8, "LC-ωPBE-D3(BJ)": -62.0, "CCSD(T)": -63.7, "ωB97M-V in C-PCM": -72.3}], "agreement": {"margin": 4.0, "all methods": {"on_each_member's_sign": {"agree": 4, "disagree": 0}, "on_each_pair's_order": {"agree": 5, "disagree": 0, "too_close_to_tell": 1}}, "PBE0-D3(BJ) against ωB97M-V": {"on_each_member's_sign": {"agree": 4, "disagree": 0}, "on_each_pair's_order": {"agree": 5, "disagree": 0, "too_close_to_tell": 1}, "mean_difference": 9.43, "mean_absolute_difference_as_percent_of_the_mean_size": 11.8, "mean_absolute_difference_in_changes_between_members_as_percent_of_their_mean_size": 3.0}, "r²SCAN-D4 against ωB97M-V": {"on_each_member's_sign": {"agree": 4, "disagree": 0}, "on_each_pair's_order": {"agree": 5, "disagree": 0, "too_close_to_tell": 1}, "mean_difference": -5.85, "mean_absolute_difference_as_percent_of_the_mean_size": 7.3, "mean_absolute_difference_in_changes_between_members_as_percent_of_their_mean_size": 1.0}, "LC-ωPBE-D3(BJ) against ωB97M-V": {"on_each_member's_sign": {"agree": 4, "disagree": 0}, "on_each_pair's_order": {"agree": 5, "disagree": 0, "too_close_to_tell": 1}, "mean_difference": 5.87, "mean_absolute_difference_as_percent_of_the_mean_size": 7.4, "mean_absolute_difference_in_changes_between_members_as_percent_of_their_mean_size": 0.7}, "CCSD(T) against ωB97M-V": {"on_each_member's_sign": {"agree": 4, "disagree": 0}, "on_each_pair's_order": {"agree": 5, "disagree": 0, "too_close_to_tell": 1}, "mean_difference": 3.95, "mean_absolute_difference_as_percent_of_the_mean_size": 5.0, "mean_absolute_difference_in_changes_between_members_as_percent_of_their_mean_size": 2.8}, "ωB97M-V in C-PCM against ωB97M-V": {"on_each_member's_sign": {"agree": 4, "disagree": 0}, "on_each_pair's_order": {"agree": 5, "disagree": 0, "too_close_to_tell": 1}, "mean_difference": -4.5, "mean_absolute_difference_as_percent_of_the_mean_size": 5.6, "mean_absolute_difference_in_changes_between_members_as_percent_of_their_mean_size": 0.5}}}]}